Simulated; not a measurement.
{"formula": "HfCl2", "space_group": "P2_1/m", "property": "spin–orbit splittings at the band edges", "method": {"name": "r²SCAN with spin–orbit coupling", "program": "dft", "known_error": "In our tests on 11 semiconductors with no atom heavier than tellurium, r²SCAN's split-off energies were typically 5% under the measured ones (in Carrier and Wei, arXiv:cond-mat/0403409), while its gaps are usually too narrow, and its spin splittings have had only one test against measurement (Sakano et al., arXiv:1205.3005)."}, "notes": ["The bands, and so the gap, were made self-consistent with spin–orbit coupling, with no atom moved.", "The crystal has an inversion, which with time reversal keeps every level twofold, so no band's spins are split.", "Coordinates of k are in the reciprocal axes of the conventional cell."], "caution": "The crystal's structure or ground state is in some doubt; see the notes after the results.", "structure": {"cell": {"a": 6.095, "b": 3.251, "c": 13.207, "beta": 96.53}, "sites": [["Hf", "2e", 0.198, 0.25, 0.4963], ["Hf", "2e", 0.6998, 0.25, 0.0042], ["Cl", "2e", 0.0998, 0.25, 0.1112], ["Cl", "2e", 0.3861, 0.25, 0.8526], ["Cl", "2e", 0.544, 0.25, 0.3887], ["Cl", "2e", 0.9562, 0.25, 0.6472]], "relaxed_in": "r²SCAN+rVV10", "starting_structure": "a guess, made by putting other elements into a known structure and scaling its cell"}, "values": {"r²SCAN_gap_without_the_coupling_eV": 0.89, "r²SCAN_gap_with_the_coupling_eV": 0.89, "valence_top_at": "near k = (0, 0.2, 0)", "conduction_bottom_at": "near k = (0, 0.2, 0)", "valence_spin_splitting_meV": 0, "valence_spin_splitting_coefficient_α_eV_Å": 0, "conduction_spin_splitting_meV": 0, "conduction_spin_splitting_coefficient_α_eV_Å": 0}, "ground_state": {"method": "r²SCAN+rVV10", "program": "dft", "energy_above_hull_meV_per_atom": 68, "magnetic_order": "none"}, "notes_on_the_results": {"notes": ["Without the coupling, neither edge is a threefold level that lies clear of the other bands, so no split-off energy is given.", "The remaining notes are on the crystal's structure and ground state.", "Another structure of this formula, one built by analogy with a form of ZrCl₂, in space group R3m, lies 55 meV per atom below the crystal.", "At its size, the gap in r²SCAN+rVV10 is typically 20 to 40% too narrow, by our tests, and can be under half the real one."]}, "run_times": {"this_property": ["r²SCAN single point, 2 runs (12 atoms): 25 s (40 k-points) and 32 s (144 k-points) on 4 vCPUs (Intel Xeon).", "r²SCAN single point with band energies, 2 runs (12 atoms, 80 k-points): 9 s (bands at 163 k-points) and 13 s (bands at 45 k-points) on 16 vCPUs.", "r²SCAN single point with band energies (12 atoms, 80 k-points, bands at 17 k-points): 18 s on 4 vCPUs (Intel Xeon).", "r²SCAN+SOC single point with band energies (12 atoms, 56 k-points, with a search for the band edges over many further k-points): 7 s on 16 vCPUs (AMD EPYC).", "Together these used 13 vCPU-minutes."]}}